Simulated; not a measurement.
{"formula": "Cs2SnAs2Se9", "space_group": "P2_1", "property": "Bader charges", "method": {"name": "r²SCAN+rVV10, with Bader's analysis of the density", "program": "our DFT code", "known_error": "In our tests on over 100 crystals, our DFT code's and VASP's mean charges of an element differed by 0.01 e in the median, and by about 0.3 e at most, in perchlorates, where our DFT code's match a calculation with all the electrons."}, "notes": ["Sites are numbered by element in the order of the structure's list, and are given only where an element's atoms differ by 0.05 e or more.", "A Bader charge is not an oxidation state: in a salt it's usually smaller, and in an alloy it also counts how the atoms share the space.", "Our own script averages the atoms' charges, and gives any maximum of the density on a bond between two like atoms of a non-metal or metalloid to those atoms.", "The values leave out spin–orbit coupling."], "caution": "The crystal's structure or ground state is in some doubt; see the notes after the results.", "values": {"mean_charges_e": {"Cs": 0.81, "Sn": 1.31, "As": 0.49, "Se": -0.43}, "charges_of_unlike_sites_e": {"As1": 0.45, "As2": 0.52, "Se1": -0.61, "Se2": -0.43, "Se3": -0.56, "Se4": -0.29, "Se5": -0.26, "Se6": -0.45, "Se7": -0.31, "Se8": -0.42, "Se9": -0.58}, "mean_basin_volumes_Å3": {"Cs": 37.1, "Sn": 17.5, "As": 23.8, "Se": 32.7}}, "structure": {"cell": {"a": 7.137, "b": 17.52, "c": 7.746, "beta": 116.39}, "sites": [["Cs", "2a", 0.0801, 0, 0.0065], ["Cs", "2a", 0.2993, 0.2326, 0.737], ["Sn", "2a", 0.3272, 0.6289, 0.6211], ["As", "2a", 0.1816, 0.4377, 0.5572], ["As", "2a", 0.373, 0.8478, 0.6673], ["Se", "2a", 0.0402, 0.0429, 0.5002], ["Se", "2a", 0.1932, 0.6912, 0.2654], ["Se", "2a", 0.2014, 0.7513, 0.7494], ["Se", "2a", 0.2652, 0.8224, 0.3267], ["Se", "2a", 0.2676, 0.3033, 0.1698], ["Se", "2a", 0.2787, 0.1772, 0.2792], ["Se", "2a", 0.3779, 0.4403, 0.916], ["Se", "2a", 0.4038, 0.5711, 0.974], ["Se", "2a", 0.4373, 0.5005, 0.4902]], "relaxed_in": "r²SCAN+rVV10", "starting_structure": "a measured one from the Crystallography Open Database"}, "ground_state": {"method": "r²SCAN+rVV10", "program": "our DFT code", "energy_above_hull_meV_per_atom": 0, "magnetic_order": "none"}, "notes_on_the_results": {"notes": ["The remaining notes are on the crystal's structure and ground state.", "At its size, the gap in r²SCAN+rVV10 is typically 20 to 40% too narrow, by our tests, and can be under half the real one."]}, "run_times": {"this_property": ["Our DFT code, r²SCAN+rVV10 single point with Bader charges (28 atoms, 60 k-points): 77 s on 16 vCPUs (AMD EPYC)."]}}